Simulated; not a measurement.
{"formula": "Ca2SiB2O7", "space_group": "P-42_1m", "property": "point defect", "of": {"defect": "B vacancy"}, "method": {"name": "r²SCAN supercell at one k-point, searched from several starting structures in PBEsol, corrected for its size, and set against HSE06's band edges", "program": "VASP 6.6.1, with our DFT code for the band edges and the permittivity, and pydefect 0.10.1 for the correction"}, "notes": ["Charges from +3 to −3 were calculated, in a supercell of 96 atoms whose images lie 10.0 Å apart. There, at one mean-value k-point, away from Γ, VASP relaxed 49 defect structures with PBEsol, and then, with r²SCAN, the best at each charge that the defect held. A relaxation stops, often at its first step in the second functional, once it is predicted to gain under 4 meV more in the first or 8 meV in the second, and that gain is counted. One that runs out of steps may have up to 50 meV left. The size correction (after Kumagai and Oba) uses a static permittivity of 7.6 to 9.4 by axis.", "The remaining notes are on the crystal's structure and ground state.", "The gap in r²SCAN is typically 20 to 30% too narrow, by our tests."], "caution": "Some of these results are doubtful; see the notes after them.", "values": {"host_band_gap_eV": 7.72, "stable_charges": [2, 1, 0, -1, -2, -3], "further_charges_may_be_stable": true, "transition_levels": [{"charges": "+2/+1", "above_valence_band_eV": 0.18, "below_conduction_band_eV": 7.54}, {"charges": "+1/0", "above_valence_band_eV": 1.65, "below_conduction_band_eV": 6.07}, {"charges": "0/-1", "above_valence_band_eV": 2.08, "below_conduction_band_eV": 5.65}, {"charges": "-1/-2", "above_valence_band_eV": 3.23, "below_conduction_band_eV": 4.49}, {"charges": "-2/-3", "above_valence_band_eV": 4.19, "below_conduction_band_eV": 3.54}], "formation_energy_with_fermi_level_at_valence_band_top_eV": {"+3": 2.37, "+2": 2.26, "+1": 2.44, "0": 4.09, "-1": 6.17, "-2": 9.4, "-3": 13.59}, "formation_energy_with_fermi_level_in_mid_gap_eV": 1.68, "growth_for_these_energies": {"favours_the_defect": "most", "chemical_potentials_from_elements_at_0_K_eV": {"B": -5.11}, "in_equilibrium_with": ["O₂ gas at 1000 K and 1 bar", "solid CaSiO₃ from the Materials Project", "solid Ca₂B₂O₅ from the Materials Project"]}, "opposite_growth": {"chemical_potentials_from_elements_at_0_K_eV": {"B": -0.14}, "in_equilibrium_with": ["solid CaSiO₃ from the Materials Project", "solid Ca₂B₂O₅ from the Materials Project", "solid B₆O from the Materials Project"], "adds_to_formation_energy_eV": 4.97}, "unpaired_electrons": {"+2": 1, "+1": 2, "0": 1, "-1": 0, "-2": 1, "-3": 0}, "capture_of_a_carrier": {"charge_before": -3, "captures": "hole", "zero_phonon_line_eV": 4.19, "relaxation_energy_eV": 1.21, "mean_phonon_energy_meV": 68, "huang_rhys_factor": 17.8, "classical_barrier_to_nonradiative_capture_eV": 1.83, "emission_peak_if_radiative_eV": 2.97, "emission_width_at_300_K_eV": 0.73}}, "structure": {"cell": {"a": 7.103, "c": 4.806}, "sites": [["Ca", "4e", 0.1604, 0.6604, 0.4895], ["Si", "2a", 0, 0, 0], ["B", "4e", 0.3671, 0.8671, 0.0381], ["O", "2c", 0, 0.5, 0.8413], ["O", "4e", 0.3559, 0.8559, 0.7513], ["O", "8f", 0.0788, 0.1763, 0.813]], "relaxed_in": "r²SCAN", "starting_structure": "a measured one from the Crystallography Open Database"}, "ground_state": {"method": "r²SCAN", "program": "our DFT code", "energy_above_hull_meV_per_atom": 0, "magnetic_order": "none"}, "notes_on_the_results": {"notes": ["Aligned by the mean electrostatic potential, HSE06's valence-band top lies 0.83 eV below r²SCAN's, and its conduction-band bottom 0.28 eV above r²SCAN's, whose gap is 6.62 eV with the supercell's settings. Unless it is said below, a deep level stays put while those edges move, so its depth changes by that edge's shift.", "At a charge of −3, its 4 nearest O (at first 1.38 to 1.58 Å away) move by 0.1 to 0.5 Å outwards. At a charge of −2, with one unpaired electron and 72% of the atoms' spin on one O, its 4 nearest O (at first 1.38 to 1.58 Å away) move by up to 0.5 Å outwards. At a charge of −1, its 4 nearest O (at first 1.38 to 1.58 Å away) move by up to 0.5 Å outwards and 0.2 Å inwards, and two O have formed a bond of 1.50 Å. At a charge of 0, with one unpaired electron and 91% of the atoms' spin on two O, its 4 nearest O (at first 1.38 to 1.58 Å away) move by up to 0.4 Å outwards and 0.4 Å inwards, and two O have formed a bond of 1.33 Å. At a charge of +1, with two unpaired electrons and 76% of the atoms' spin on two O, one O atom nearby moves 1.2 Å, into the empty site, and then has 1 O at 1.27 Å.", "At a charge of +3 it or the atoms near it can rearrange, but the best such structure that was found misses being stable by 0.11 eV where it comes nearest: one O atom nearby moves 1.2 Å, into the empty site, and then has 2 O at 1.34 to 1.55 Å, while one other O atom moves 1.1 Å towards the site, and 4 atoms have between them formed 3 O–O bonds of 1.34 to 1.55 Å.", "At a charge of −3 the defect can capture a hole from the valence-band top, which frees 4.19 eV. The atoms then move, by 1.9 amu^½ Å in mass-weighted distance, and give 1.21 eV to phonons, so the emission peaks at 2.97 eV. Of that relaxation, 0.47 eV is the correction for the cell's size, mostly for the ions' polarisation beyond it. The motion and its forces are only those within the cell. By the forces that set off that motion, the phonons' mean energy is 68 meV, and so the Huang–Rhys factor is 18. That makes the band 0.68 eV wide at half its height in the cold, and 0.73 eV at 300 K. The two states' parabolas cross 1.8 eV up, which is the classical barrier to capture without light. Any error in HSE06's gap passes into these energies. Stiff modes rule the phonons' mean energy, so the Huang–Rhys factor is a lower bound. The hole is taken from its band's edge, though by this method it first traps itself in this crystal, by 1.10 eV, which would lower the zero-phonon line by as much. In our tests in GaN, this method's emission peaks were 0.15 to 0.9 eV too low.", "At a charge of +3 at least one starting structure didn't settle, or rearranged the whole cell, and is left out. At a charge of −1 or above, the vacancy's holes can bond the anions around it in many ways. So further starting structures brought those anions together, or moved one towards the empty site. The most promising new structures, if any, were also relaxed in r²SCAN, and count where it finds them clearly lower. A still lower one isn't ruled out. That near the valence-band top, and at so high a charge, (+2/+1) may not lie in the gap at all, given the error of the correction for the cell's size.", "With the Fermi level at the conduction-band bottom, Si on B's site and a distant vacancy of Si together cost 3.3 eV less, so there this vacancy may turn into such a pair.", "O₂ is taken as no richer than at 1000 K and 1 bar, and all else is at 0 K. With the Fermi level less than 3.19 eV below the conduction-band bottom its energy is below zero, so it would form until it had pushed the Fermi level back.", "The size correction reaches 2.3 eV, so the energy at a charge of +3 and −3 is less sure. The level (+2/+1) lies inside r²SCAN's own valence band, and would leave the gap if it moved with that edge to HSE06's. By this method, the last hole at a charge of +2 is bound hardly more deeply, if at all, than one that traps itself in the perfect crystal, which gains 1.10 eV with its self-interaction avoided. So it may belong or pass to the host, and that charge may not be stable. Its structure at a charge of +2 isn't described here, and may differ by bonds that are broken or made. Each charge's spin was chosen at a k-point that splits degenerate levels, and in PBEsol unless another came close there, so a higher one may be the true one. Only the nearest neighbours are listed, so longer bonds may be left out. HSE06 often makes so wide a gap too narrow, by a few tenths of an eV or, in the widest, by over 2 eV, so levels may lie further from one edge or both than is given, and one just inside the true gap may be missed. The edges' error also passes into the formation energies of charged states, and of those with a shallow or localised carrier."], "on_the_method": {"known_error": "This sort of defect wasn't checked systematically, but donors' levels deeper than 0.1 eV were 0.4 eV from measured ones on average, and anion vacancies' 0.6 eV; formation energies were 0.5 eV off for Schottky and Frenkel pairs, nearly all in halides, and a like calculation of neutral oxygen vacancies was 0.8 eV off."}}, "run_times": {"this_property": ["Our DFT code, r²SCAN single point (24 atoms, 48 k-points): 16 s on 4 vCPUs (Intel Xeon).", "Our DFT code, HSE06 single point with band energies (24 atoms, 36 k-points, bands at 1 k-point): 24 s on 16 vCPUs (AMD EPYC).", "Our DFT code, r²SCAN single point with band energies (24 atoms, 108 k-points, bands at 4 k-points): 21 s on 4 vCPUs (Intel Xeon).", "Our DFT code, r²SCAN DFPT Γ-point phonons, permittivity and Born charges with their ground state (24 atoms, 48 k-points, further k-points of its own for the field's response): 52 s on 16 vCPUs (AMD EPYC).", "pydefect, finite-size charge corrections, 54 runs: 1 to 4 s each on 4 vCPUs, summing to 2.0 min.", "Its runs, timed or not, include those on the perfect crystal, and any on an element, but not those behind its hull of competing phases."]}}